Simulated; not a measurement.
{"formula": "Cs3CdI5", "space_group": "Pnma", "property": "electric field gradients and quadrupole couplings", "method": {"name": "r²SCAN+rVV10", "program": "dft", "known_error": "In our tests on 74 crystals, 83 quadrupole couplings of various elements lay typically 10% from the measured ones, and within 25% four times in five, though small ones can be far off."}, "notes": ["The gradients are for atoms at rest. Vzz is the tensor's principal value of largest size. A coupling is the size of eQVzz/h, for the isotope's tabulated quadrupole moment Q (Stone, IAEA, INDC(NDS)-0833, 2021). A site's number counts its element's sites in the structure's order.", "Spin–orbit coupling is left out, which can move the gradients at and beside I. In our tests it moved some heavy elements' by next to nothing, and Bi's in Bi₂Se₃ by over half.", "The remaining notes are on the crystal's structure and ground state.", "The gap of a halide in r²SCAN+rVV10 is typically 25 to 35% too narrow, by our tests.", "With spin–orbit coupling a gap in r²SCAN+rVV10 is usually too narrow, so it needn't be nearer the real one than the gap without."], "caution": "The crystal's structure or ground state is in some doubt; see the notes after the results.", "structure": {"cell": {"a": 9.924, "b": 11.838, "c": 14.641}, "sites": [["Cs", "4c", 0.0735, 0.25, 0.0513], ["Cs", "8d", 0.074, 0.0135, 0.3283], ["Cd", "4c", 0.1897, 0.25, 0.6068], ["I", "4c", 0.1294, 0.25, 0.7925], ["I", "4c", 0.3156, 0.25, 0.2647], ["I", "4c", 0.4524, 0.25, 0.9963], ["I", "8d", 0.1885, 0.5473, 0.0609]], "relaxed_in": "r²SCAN+rVV10", "starting_structure": "a calculated one from the Materials Project"}, "values": {"sites": {"Cs1": {"Vzz_1e21_V_per_m2": -1.87, "asymmetry": 0.58, "isotope": "133Cs", "quadrupole_coupling_size_MHz": 0.155, "highest_NQR_line_MHz": 0.032}, "Cs2": {"Vzz_1e21_V_per_m2": -2.89, "asymmetry": 0.26, "isotope": "133Cs", "quadrupole_coupling_size_MHz": 0.24, "highest_NQR_line_MHz": 0.051}, "Cd": {"Vzz_1e21_V_per_m2": 2.45, "asymmetry": 0.8}, "I1": {"Vzz_1e21_V_per_m2": 32.0, "asymmetry": 0.16, "Vzz_axis": "towards a neighbouring Cd", "isotope": "127I", "quadrupole_coupling_size_MHz": 532, "highest_NQR_line_MHz": 159}, "I2": {"Vzz_1e21_V_per_m2": -4.97, "asymmetry": 0.32, "Vzz_axis": "at 61° to its shortest bond (to Cs)", "isotope": "127I", "quadrupole_coupling_size_MHz": 82.7, "highest_NQR_line_MHz": 24.3}, "I3": {"Vzz_1e21_V_per_m2": 30.0, "asymmetry": 0.16, "Vzz_axis": "towards a neighbouring Cd", "isotope": "127I", "quadrupole_coupling_size_MHz": 500, "highest_NQR_line_MHz": 149}, "I4": {"Vzz_1e21_V_per_m2": 32.7, "asymmetry": 0.07, "Vzz_axis": "towards a neighbouring Cd", "isotope": "127I", "quadrupole_coupling_size_MHz": 543, "highest_NQR_line_MHz": 163}}}, "ground_state": {"method": "r²SCAN+rVV10", "program": "dft", "energy_above_hull_meV_per_atom": 0, "magnetic_order": "none"}, "notes_on_the_results": {"notes": ["By Löwdin's projections, I1's p orbital along the axis of Vzz holds 1.72 electrons, and the two across it 1.88 each on average; I3's p orbital along the axis of Vzz holds 1.73 electrons, and the two across it 1.85 each on average; I4's p orbital along the axis of Vzz holds 1.71 electrons, and the two across it 1.86 each on average. These counts move charge from anions to cations, so they compare only between sites with like neighbours, and to about 0.03 electron. In our tests an imbalance of under 0.2 electron followed the gradient poorly.", "The remaining notes are on the crystal's structure and ground state.", "The ground state's band edges weren't searched for again with spin–orbit coupling, so its gap with that may be too wide."]}, "run_times": {"this_property": ["r²SCAN+rVV10 single point with electric field gradients (36 atoms, 24 k-points): 47 s on 16 vCPUs (AMD EPYC).", "r²SCAN+rVV10 single point (36 atoms, 24 k-points): 78 s on 16 vCPUs (AMD EPYC).", "Together these used 33 vCPU-minutes."]}}